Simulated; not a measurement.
{"formula": "RbSrPO4", "space_group": "Pnma", "property": "dielectric response", "method": {"name": "r²SCAN perturbation theory, at 0 K", "program": "dft", "known_error": "In our tests against measurements, in r²SCAN, electronic permittivities of main-group and closed-shell compounds were typically 4% too high (65 crystals)."}, "notes": ["The indices and the reflectance, at normal incidence, hold well below the gap and above the vibrations, and the polarisability is by Clausius and Mossotti's relation. A single permittivity is a mean over directions, and the single index and the reflectance follow from the mean electronic permittivity. The principal indices are listed lowest first, and the birefringence is their spread.", "Tensors have x along a and y in the plane of a and b, and a Born tensor is that of the atom at its site's listed position, with a row for each direction of the field. An element's sites are numbered in the structure's order.", "The listed frequencies are harmonic, at Γ and transverse, with each degenerate set given once, and a negative one is imaginary. Stability away from Γ wasn't calculated.", "The remaining notes are on the crystal's structure and ground state.", "The gap in r²SCAN is typically 20 to 30% too narrow, by our tests."], "caution": "The crystal's structure or ground state is in some doubt; see the notes after the results.", "values": {"static_permittivity": null, "electronic_permittivity": 2.75, "ionic_permittivity": null, "refractive_index": 1.66, "principal_refractive_indices": [1.656, 1.658, 1.659], "birefringence": 0.003, "reflectance_below_the_gap": 0.061, "electronic_polarisability_Å3_per_formula_unit": 9.04, "static_permittivity_tensor": null, "electronic_permittivity_tensor": [[2.75, 0, 0], [0, 2.74, 0], [0, 0, 2.75]], "born_charges_e": [{"site": "Rb", "mean": 1.24, "tensor": [[1.29, 0, 0], [0, 1.23, 0], [0.03, 0, 1.2]]}, {"site": "Sr", "mean": 2.57, "tensor": [[2.56, 0, -0.02], [0, 2.54, 0], [0.03, 0, 2.62]]}, {"site": "P", "mean": 3.2, "tensor": [[3.08, 0, -0.03], [0, 3.3, 0], [-0.06, 0, 3.23]]}, {"site": "O1", "mean": -1.69, "tensor": [[-2.26, 0, 0.11], [0, -1.36, 0], [0.11, 0, -1.44]]}, {"site": "O2", "mean": -1.77, "tensor": [[-1.58, 0, -0.33], [0, -1.37, 0], [-0.28, 0, -2.35]]}, {"site": "O3", "mean": -1.78, "tensor": [[-1.54, -0.25, -0.2], [-0.27, -2.17, -0.5], [-0.18, -0.5, -1.63]]}], "infrared_active_frequencies_cm-1": [49, 74, 100, 116, 123, 124, 133, 149, 167, 177, 181, 185, 186, 209, 212, 234, 407, 421, 437, 553, 556, 557, 566, 571, 919, 922, 991, 994, 1025, 1044, 1066], "permittivity_that_each_adds": null, "other_optical_frequencies_cm-1": [-53, 65, 66, 67, 94, 97, 99, 106, 106, 107, 109, 110, 116, 145, 157, 162, 167, 170, 174, 179, 179, 181, 193, 194, 200, 208, 222, 233, 238, 405, 412, 414, 417, 427, 551, 557, 560, 561, 564, 574, 582, 923, 924, 984, 994, 994, 994, 1009, 1044, 1064], "highest_polar_longitudinal_frequency_cm-1": 1092}, "structure": {"cell": {"a": 7.519, "b": 5.612, "c": 9.753}, "sites": [["Rb", "4c", 0.1499, 0.25, 0.0862], ["Sr", "4c", -0.0002, 0.25, 0.6947], ["P", "4c", 0.2233, 0.25, 0.4164], ["O", "4c", 0.0187, 0.25, 0.4238], ["O", "4c", 0.2989, 0.25, 0.5647], ["O", "8d", 0.2139, 0.5232, 0.8397]], "relaxed_in": "r²SCAN", "starting_structure": "a calculated one from the Materials Cloud three-dimensional crystals database, as copied in the data set Massive Atomic Diversity"}, "ground_state": {"method": "r²SCAN", "program": "dft", "energy_above_hull_meV_per_atom": 0, "magnetic_order": "none"}, "notes_on_the_results": {"notes": ["The static permittivity is too unsure to count as a result. A vibration at Γ is imaginary, at 53i cm⁻¹, so in r²SCAN the crystal would distort, unless zero-point motion or heat holds it. The ions' response holds only at a minimum. Moving the atoms along the vibration at 53i cm⁻¹ would lower the space group to P2_12_12_1. As calculated, the static permittivity would be 7.34 along a, 28.6 along b and 8.45 along c, with a mean of 14.8.", "The lowest optical vibration's kinetic energy is 68% O and 22% Sr, and the highest one's 56% O and 44% P.", "By site, the lowest vibration's kinetic energy is 49% O1, 22% Sr and 19% O3.", "The structure's symmetry forbids piezoelectricity.", "The remaining notes are on the crystal's structure and ground state.", "Learned potentials relaxed some other structures of this formula and put them higher, and DFT didn't calculate them, so one may still be lower."]}, "run_times": {"this_property": ["r²SCAN DFPT Γ-point phonons, permittivity and Born charges with their ground state (28 atoms, 24 k-points, further k-points of its own for the field's response): 54 s on 16 vCPUs (AMD EPYC)."]}}